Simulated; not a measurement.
{"material": "Pm-3m FeNi₃(110) on Pmmn Cu₃Sn(100)", "family": "joints between two conductors", "design": {"substrate": "Cu3Sn", "film": "FeNi3", "fit": 1}, "method": "One abrupt interface between two stoichiometric slabs in vacuum, at 0 K, with the film strained to the substrate. Indices are on the axes of each space group's standard setting. Each crystal was relaxed beforehand in r²SCAN+rVV10 in VASP. The learned potential PET-MAD ranked its faces and endings, and with D3 chose the arrangement, and but for magnetic metals and some other magnets set the film's thinning and inner displacements and each slab's far face, which DFT holds as they are. r²SCAN+rVV10 in our DFT code (PAW, 480 eV, dipole correction) relaxed up to 6 Å on each side of the interface, and the same atoms of each slab alone, for up to three pairs of endings. The values are those of the pair with the highest work of separation less the cost of its two cuts, which is the potential's less what the bare slabs gain in DFT.", "check_against_measurements": {"summary": "The works were compared with published values for 30 pairs. The 6 pairs of solid elements, whose values rest on estimated surface energies, were 0.27 J/m² off (root mean square), but the 24 of a metal on a carbide, nitride or boride, mostly measured as liquid drops and then raised by 28% (the median by which the solid metals' calculated surface energies exceed their liquids' measured surface tensions), were 1.3 J/m² too high on average, and their differences hardly beat predicting none (1.15 against 1.26 J/m²). The work functions of 41 faces, nearly all of elements, were 0.31 eV off, and 0.11 eV too low on average. Works between other compounds, and the distance, are unchecked. About a fifth of the library was added after this comparison: most of its magnets, ordered alloys and semimetals, every crystal of over 24 atoms, and those with Pr, Nd or a noble gas.", "properties": {"work of separation": {"bar": "missed, with an error in a change of 1.18 J/m², against a bar of 0.45 and 1.44 for predicting no change", "least_change_taken_as_resolved": "1.45 J/m²"}, "contact potential": {"bar": "missed, with an error in a change of 0.41 eV, against a bar of 0.30 and 0.82 for predicting no change", "least_change_taken_as_resolved": "0.45 eV"}}}, "warnings": ["Nothing tests how far the two crystals would react in time, or whether this interface could be grown. Other faces, endings or oxygen contents can give very different values."], "substrate": {"formula": "Cu3Sn", "space_group": "Pmmn", "lattice_lengths_A": [4.282, 5.459, 4.757], "face": "(100)", "cells_in_the_ending": 1, "outer_planes_before_relaxing": "Cu₃Sn, Cu₃Sn at 2.1 Å", "on_the_relaxed_bare_face": "each element's outermost atom lies at a depth of 0.0 Å for Sn and 0.3 Å for Cu", "bare_work_function_eV": 4.75}, "film": {"formula": "FeNi3", "space_group": "Pm-3m", "lattice_lengths_A": [3.505, 3.505, 3.505], "face": "(110)", "cells_in_the_ending": 1, "outer_planes_before_relaxing": "Ni₂, FeNi at 1.2 Å, Ni₂ at 2.5 Å", "on_the_relaxed_bare_face": "each element's outermost atom lies at a depth of 0.0 Å for Ni and 1.1 Å for Fe", "note": "The lattice lengths are the unstrained crystal's, and the bare levels the strained film's.", "bare_work_function_eV": 4.52}, "fit": "3 cells of FeNi₃(110) on 2 of Cu₃Sn(100), with [1-10] along [001], in 51.9 Å² and 108 atoms; the film is strained by +3.9% and −4.0% in the plane and +0.1% along its normal", "values": {"work_of_separation_J_per_m2": 3.48, "shortest_distance_across_A": 2.43, "contact_potential_eV": -0.24}, "standard_errors": {"work_of_separation_J_per_m2": 0.18, "contact_potential_eV": 0.16, "shortest_distance_across_A": 0.03}, "definitions": {"work_of_separation_J_per_m2": "The energy to part the interface into two relaxed slabs, with the film still strained.", "shortest_distance_across_A": "The shortest distance between an atom of the substrate and one of the film.", "contact_potential_eV": "The film's work function less the substrate's, on the bare faces that join.", "standard_errors": "Rough allowances for tied endings, a field in a slab, charge in r²SCAN's bands or a semimetal's gap on the k-mesh. They aren't statistical, and leave out the method's own error."}, "search": ["the learned potential PET-MAD, with D3's dispersion, relaxed 32 placings of 2 pairs of endings, and has a work of separation of 3.92 J/m² for this one", "Cu₃Sn ends, before relaxing and in one cell of its face, in Cu₃Sn, Cu₃Sn at 2.1 Å", "FeNi₃ ends, before relaxing and in one cell of its face, in Ni₂, FeNi at 1.2 Å, Ni₂ at 2.5 Å", "the potential has no spin, and was given Cr in place of Fe", "in the search, ferromagnetic FeNi₃ kept its bulk's structure throughout"], "other_endings": ["in the same DFT with FeNi₃ ending in FeNi, Ni₂ at 1.2 Å, FeNi at 2.5 Å, which ranks 0.33 J/m² behind: contact potential −0.56 eV and work of separation 3.11 J/m², with a bare work function of 4.20 eV for FeNi₃ and Fe–Cu nearest across (its joined cell's furthest atom, of Cu, moved 0.76 Å)", "another pair of endings ties with the first, in this ranking or in the potential's alone, so its values could have come first"], "bonding": "shortest distance across 2.43 Å (Ni–Cu, the film's atom first); contacts within 1.17 times their covalent radii and 0.7 Å of both atoms' shortest: Ni–Cu 30.8 per nm² at 2.43–2.66 Å, Ni–Sn 13.5 per nm² at 2.48–2.76 Å, Fe–Cu 3.9 per nm² at 2.59 Å", "structure": {"cell_A": [[4.757, 0.0, 0.0], [0.0, 10.919, 0.0], [0.0, 0.0, 38.4]], "symbols": "Cu Cu Cu Sn Cu Cu Cu Sn Cu Cu Cu Sn Cu Cu Cu Sn Cu Cu Cu Sn Cu Cu Cu Sn Cu Cu Cu Sn Cu Cu Cu Sn Cu Cu Cu Sn Cu Cu Cu Sn Cu Cu Cu Sn Cu Cu Cu Sn Fe Ni Ni Ni Fe Ni Ni Ni Fe Ni Ni Ni Fe Ni Ni Ni Fe Ni Ni Ni Fe Ni Ni Ni Fe Ni Ni Ni Fe Ni Ni Ni Fe Ni Ni Ni Fe Ni Ni Ni Fe Ni Ni Ni Fe Ni Ni Ni Fe Ni Ni Ni Fe Ni Ni Ni Fe Ni Ni Ni", "substrate_atoms": 48, "positions_from_the_learned_potential_A": [[3.82, 0.0, 7.54], [1.63, 1.41, 7.54], [1.63, 4.05, 7.54], [3.99, 2.73, 7.2], [0.87, 2.73, 9.61], [3.15, 1.42, 9.6], [3.16, 4.04, 9.59], [0.78, 0.0, 9.6], [3.8, 10.92, 11.71], [1.64, 1.39, 11.73], [1.64, 4.07, 11.73], [4.01, 2.73, 11.77], [0.95, 2.76, 13.86], [3.12, 1.35, 13.86], [3.13, 4.12, 13.87], [0.75, 10.92, 13.86], [3.68, 0.0, 16.0], [1.65, 1.5, 15.92], [1.61, 4.16, 16.02], [3.99, 2.7, 16.01], [0.91, 2.68, 18.09], [3.23, 1.75, 18.69], [3.17, 4.18, 17.99], [0.87, 0.01, 17.88], [3.82, 5.46, 7.54], [1.63, 6.87, 7.54], [1.63, 9.51, 7.54], [3.99, 8.19, 7.2], [0.87, 8.19, 9.61], [3.15, 6.88, 9.6], [3.16, 9.5, 9.59], [0.78, 5.46, 9.6], [3.8, 5.46, 11.71], [1.64, 6.85, 11.73], [1.64, 9.53, 11.73], [4.01, 8.19, 11.77], [0.95, 8.17, 13.86], [3.13, 6.8, 13.88], [3.12, 9.57, 13.86], [0.77, 5.46, 13.84], [3.92, 5.46, 15.97], [1.62, 6.76, 16.02], [1.65, 9.42, 15.93], [4.0, 8.23, 16.01], [0.9, 8.25, 18.1], [3.17, 6.73, 17.99], [3.23, 9.16, 18.69], [0.8, 5.46, 18.44], [3.22, 9.09, 31.2], [0.84, 9.09, 31.2], [4.41, 10.91, 29.96], [2.03, 10.91, 29.96], [0.84, 9.09, 28.72], [3.22, 9.09, 28.72], [2.03, 10.91, 27.47], [4.41, 10.91, 27.47], [3.22, 9.09, 26.23], [0.84, 9.09, 26.23], [4.41, 10.91, 24.99], [2.03, 10.91, 24.99], [0.84, 9.09, 23.75], [3.22, 9.09, 23.75], [2.03, 10.91, 22.51], [4.41, 10.91, 22.51], [3.22, 9.09, 21.27], [0.84, 9.09, 21.27], [4.41, 10.91, 20.03], [2.03, 10.91, 20.03], [3.22, 1.81, 31.2], [0.84, 1.81, 31.2], [4.41, 3.63, 29.96], [2.03, 3.63, 29.96], [0.84, 1.81, 28.72], [3.22, 1.81, 28.72], [2.03, 3.63, 27.47], [4.41, 3.63, 27.47], [3.22, 1.81, 26.23], [0.84, 1.81, 26.23], [4.41, 3.63, 24.99], [2.03, 3.63, 24.99], [0.84, 1.81, 23.75], [3.22, 1.81, 23.75], [2.03, 3.63, 22.51], [4.41, 3.63, 22.51], [3.22, 1.81, 21.27], [0.84, 1.81, 21.27], [4.41, 3.63, 20.03], [2.03, 3.63, 20.03], [3.22, 5.45, 31.2], [0.84, 5.45, 31.2], [4.41, 7.27, 29.96], [2.03, 7.27, 29.96], [0.84, 5.45, 28.72], [3.22, 5.45, 28.72], [2.03, 7.27, 27.47], [4.41, 7.27, 27.47], [3.22, 5.45, 26.23], [0.84, 5.45, 26.23], [4.41, 7.27, 24.99], [2.03, 7.27, 24.99], [0.84, 5.45, 23.75], [3.22, 5.45, 23.75], [2.03, 7.27, 22.51], [4.41, 7.27, 22.51], [3.22, 5.45, 21.27], [0.84, 5.45, 21.27], [4.41, 7.27, 20.03], [2.03, 7.27, 20.03]], "relaxed_positions_A": [[3.82, 0.0, 7.54], [1.63, 1.41, 7.54], [1.63, 4.05, 7.54], [3.99, 2.73, 7.2], [0.87, 2.73, 9.61], [3.15, 1.42, 9.6], [3.16, 4.04, 9.59], [0.78, 0.0, 9.6], [3.8, 10.92, 11.71], [1.64, 1.39, 11.73], [1.64, 4.07, 11.73], [4.01, 2.73, 11.77], [0.95, 2.74, 13.87], [3.12, 1.35, 13.87], [3.12, 4.12, 13.88], [0.74, 10.92, 13.87], [3.7, 0.0, 16.03], [1.65, 1.49, 15.97], [1.62, 4.17, 16.04], [4.0, 2.7, 16.04], [0.9, 2.69, 18.12], [3.22, 1.71, 18.66], [3.16, 4.18, 18.04], [0.86, 0.0, 17.95], [3.82, 5.46, 7.54], [1.63, 6.87, 7.54], [1.63, 9.51, 7.54], [3.99, 8.19, 7.2], [0.87, 8.19, 9.61], [3.15, 6.88, 9.6], [3.16, 9.5, 9.59], [0.78, 5.46, 9.6], [3.8, 5.46, 11.71], [1.64, 6.85, 11.73], [1.64, 9.53, 11.73], [4.01, 8.19, 11.77], [0.95, 8.18, 13.87], [3.12, 6.8, 13.88], [3.12, 9.57, 13.88], [0.75, 5.46, 13.85], [3.92, 5.46, 16.0], [1.62, 6.75, 16.04], [1.65, 9.43, 15.98], [4.0, 8.21, 16.05], [0.9, 8.23, 18.13], [3.16, 6.73, 18.04], [3.22, 9.2, 18.66], [0.79, 5.46, 18.52], [3.22, 9.09, 31.14], [0.84, 9.09, 31.14], [4.41, 10.91, 29.9], [2.03, 10.91, 29.9], [0.84, 9.09, 28.66], [3.22, 9.09, 28.66], [2.03, 10.91, 27.42], [4.41, 10.91, 27.42], [3.22, 9.09, 26.18], [0.84, 9.09, 26.18], [4.41, 10.91, 24.97], [2.03, 10.91, 24.97], [0.84, 9.08, 23.71], [3.22, 9.08, 23.73], [2.03, 10.91, 22.54], [4.41, 10.91, 22.53], [3.22, 9.09, 21.25], [0.84, 9.1, 21.3], [4.4, 10.91, 20.12], [2.05, 10.91, 20.13], [3.22, 1.81, 31.14], [0.84, 1.81, 31.14], [4.41, 3.63, 29.9], [2.03, 3.63, 29.9], [0.84, 1.81, 28.66], [3.22, 1.81, 28.66], [2.03, 3.63, 27.42], [4.41, 3.63, 27.42], [3.22, 1.81, 26.18], [0.84, 1.81, 26.18], [4.41, 3.63, 24.96], [2.03, 3.63, 24.96], [0.84, 1.82, 23.71], [3.22, 1.81, 23.73], [2.03, 3.64, 22.51], [4.41, 3.64, 22.5], [3.22, 1.81, 21.24], [0.84, 1.79, 21.3], [4.41, 3.57, 20.08], [2.03, 3.58, 20.1], [3.22, 5.45, 31.14], [0.84, 5.45, 31.14], [4.41, 7.27, 29.9], [2.03, 7.27, 29.9], [0.84, 5.45, 28.66], [3.22, 5.45, 28.66], [2.03, 7.27, 27.42], [4.41, 7.27, 27.42], [3.22, 5.45, 26.18], [0.84, 5.45, 26.18], [4.41, 7.27, 24.96], [2.03, 7.27, 24.96], [0.84, 5.45, 23.71], [3.22, 5.45, 23.72], [2.03, 7.26, 22.51], [4.41, 7.26, 22.5], [3.22, 5.45, 21.17], [0.84, 5.45, 21.28], [4.41, 7.33, 20.08], [2.03, 7.32, 20.1]], "largest_force_eV_per_A": 0.039}, "run_times": ["structure search with the learned potential PET-MAD and D3 (108 atoms): 284 s on 16 vCPUs (AMD EPYC).", "r²SCAN+rVV10 relaxation of a slab in our DFT code, 5 runs (48 to 108 atoms): 97 to 1,388 s each on 16 vCPUs (AMD EPYC, Intel Xeon).", "r²SCAN+rVV10 single point of a slab in our DFT code, 2 runs (108 atoms): 595 to 891 s each on 60 vCPUs (AMD EPYC, Intel Xeon).", "r²SCAN+rVV10 single point of a slab in our DFT code, 3 runs (48 to 60 atoms): 95 to 141 s each on 16 vCPUs (AMD EPYC)."]}